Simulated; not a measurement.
{"formula": "Fr2RbCrF6", "space_group": "Fm-3m", "property": "relaxed structure and formation energy", "method": {"name": "r²SCAN+U (U = 1 eV on Cr)", "program": "dft", "known_error": "On oxides and halides with a U in our tests, it missed measured formation enthalpies by 0.03 eV per atom and volumes by 1% on average."}, "notes": ["DFT took every step of the relaxation. No distortion of lower symmetry was looked for, except any that an order of spins or orbitals brings, so the crystal may be unstable against one.", "The values with spin–orbit coupling rest on a further run, with no atom moved and the spins started along c. All the others leave it out.", "The hull is built from a list of measured and predicted phases of these elements, in the same method. Most of those were relaxed by a learned potential and then loosely by DFT, which in a few left the potential's cell as it was.", "The energies of the metals with a U, and of O₂, F₂ and Cl₂, each have a shift that is fitted to measured formation enthalpies.", "In our tests on fluorides of Cr and Co, the method favoured the metal's higher valence by about 0.2 eV per metal atom, which bears on the energy above the hull.", "The formation energy is relative to bcc Fr (a calculated form, as the solid has never been made), bcc Rb, Cr's fitted energy and F₂'s fitted energy.", "Our list of phases has no other structure of this formula, so none was compared.", "Nearly all the compounds of Fr from which the hull is built are copies of like elements' compounds, so a missing competing phase is likelier than usual.", "Francium has no stable isotope, so this crystal is radioactive.", "In our tests on five chlorides and bromides, the gap in r²SCAN with a U was up to 1.5 eV too narrow. We have tested no fluoride, whose gap may be several eV too narrow.", "r²SCAN+U can choose the wrong magnetic order, or give one to a crystal that really has none."], "caution": "Some of these results are doubtful; see the notes after them.", "structure": {"cell": {"a": 9.26}, "sites": [["Fr", "8c", 0.25, 0.25, 0.25], ["Rb", "4a", 0, 0, 0], ["Cr", "4b", 0.5, 0.5, 0.5], ["F", "24e", 0.2922, 0, 0]], "relaxed_in": "r²SCAN+U (U = 1 eV on Cr)", "before_relaxation": {"source": "a guess, made by putting other elements into another crystal's structure, with its cell estimated from like compounds, by learned potentials and a fit to DFT's volumes", "space_group": "Fm-3m", "cell": {"a": 9.296}, "sites": [["Fr", "8c", 0.25, 0.25, 0.25], ["Rb", "4a", 0, 0, 0], ["Cr", "4b", 0.5, 0.5, 0.5], ["F", "24e", 0.2903, 0, 0]]}}, "values": {"formation_energy_eV_per_atom": -3.1, "energy_above_hull_meV_per_atom": 0, "band_gap_eV": 4.21, "gap_is_direct": false, "least_direct_gap_eV": 4.22, "density_g_per_cm3": 5.83, "volume_Å3_per_atom": 19.85, "magnetic_order": "ferromagnetic", "kind_of_order_is_decided_in_this_method": false, "net_moment_μB_per_formula_unit": 3.0, "formation_energy_with_spin_orbit_eV_per_atom": -3.1, "band_gap_with_spin_orbit_eV": 4.19, "dimensions_of_bonding": 3, "is_polar": false, "nearest_neighbours_Å": {"Cr–F": 1.92, "Rb–F": 2.71, "Fr–F": 3.3}, "neighbours": {"Fr": "12 F at 3.30 Å [distorted FrF₁₂ cuboctahedron]", "Rb": "6 F at 2.71 Å [RbF₆ octahedron]", "Cr": "6 F at 1.92 Å [CrF₆ octahedron]", "F": "1 Cr at 1.92 Å, 1 Rb at 2.71 Å and 4 Fr at 3.30 Å"}, "lowest_mixture_of_other_formulas": [{"formula": "Fr3CrF6", "space_group": "P2_1/c", "share_of_atoms": 0.667, "formation_energy_eV_per_atom": -3.045, "structure_is_by_analogy": true}, {"formula": "Rb3CrF6", "space_group": "P2_1/c", "share_of_atoms": 0.333, "formation_energy_eV_per_atom": -3.101, "structure_is_by_analogy": true}], "energy_above_that_mixture_meV_per_atom": -37}, "notes_on_the_results": {"notes": ["Another state ties with parallel spins, which are shown by convention.", "The lowest orders that were compared lie within 1 meV per magnetic atom of each other, so in this method the crystal would order only below about 10 K, if at all, unless other pairs of spins couple more strongly.", "The relaxed crystal is itself among the listed phases, one built by analogy with a form of Cs₂RbCrF₆.", "The magnetic order is undecided, since the lowest states are too close to rank with confidence.", "Occupations of the d shells' natural orbitals, out of 1 for each spin, with U = 1 eV on Cr: Cr, majority 0.98 × 3, 0.24 × 2 and minority 0.20 × 2, 0.09 × 3.", "The band gap is indirect, from Γ to X. Both edges of the gap belong to the majority spin. The least direct gap within one spin lies at X."]}, "run_times": {"relaxation_and_ground_state": ["r²SCAN+U single point, 6 runs: from 6 s (10 atoms, 4×4×4 k-mesh, light settings) to 23 s (20 atoms, 32 k-points, spin-polarised, light settings) on 4 vCPUs, summing to 89 s.", "r²SCAN+U single point (20 atoms, 108 k-points, spin-polarised): 28 s on 16 vCPUs (Intel Xeon).", "r²SCAN+U relaxation (10 atoms, 4×4×4 k-mesh, spin-polarised, 5 steps): 27 s on 4 vCPUs (AMD EPYC).", "r²SCAN+U single point with band energies, 3 runs (10 atoms, spin-polarised): from 16 s (6×6×6 k-mesh, bands at 13 k-points) to 18 s (6×6×6 k-mesh, bands at 33 k-points) on 4 vCPUs, summing to 50 s.", "r²SCAN+U+SOC single point with band energies (10 atoms, 3×3×3 k-mesh, bands at 13 k-points): 51 s on 4 vCPUs (AMD EPYC).", "Together these used 22 vCPU-minutes."]}}